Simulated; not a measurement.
{"material": "amorphous SiO₂/largely crystalline HfO₂ with an oxide layer of Ra, at 3.6×10¹⁴ cations/cm²", "family": "thinner and thicker dipole layers between amorphous silica and largely crystalline hafnia", "design": {"dopant": "Ra", "codopant": null, "share": 50, "cations": 4}, "added_cations_1e14_per_cm2": {"Ra": 3.63}, "method": "Learned potentials made this structure. NEP89 quenched the two films, and PET-MAD relaxed them, and then, with every mass set to 25 u, melted the middle of the stack at 5000 K, held it at 3200 K for 4.5 ps, cooled it to 1400 K in 9 ps and then to 100 K, and relaxed it. r²SCAN at 500 eV (PAW, Γ point, dipole correction) then relaxed it for up to 12 steps, towards 0.12 eV/Å. Atoms tagged 0 stayed where the potentials put them, and those tagged 2 moved as one body. The undoped stacks' and crystalline oxides' values were calculated beforehand in the DFT code, with the same PAW files. A threshold shift is the vacuum step of a blank, which is the same stack with a layer of HfO₂, less this stack's. The blank's layer has as many cations as this one. What HSE06 adds to the blank is taken from a blank with eight. No cell was tested for whether bonds still join the silica to the hafnia.", "check_against_measurements": "At this dose the method failed its check. With La, Al and Y, mean shifts from the blank were 0.165 V off, where predicting no shift gives 0.166, though the three came out in the measured order. From the stack with no layer, which wasn't the check's zero, they were 0.05 V off. The measured values were interpolated or scaled from other doses, and the other elements and quantities are unchecked at this one. No measured shift was compared for Ra.", "limits": "There is no silicon channel, gate metal or fixed charge, and the layer was put at the interface by hand. The potentials have no explicit long-range electrostatics. PET-MAD's energies favour large dipoles more than r²SCAN's do, so it probably exaggerates differences between layers. The slab's free faces can set its gap. The melt's height is fixed by an assumed volume for each oxide, which the added thickness mostly repeats.", "note": "This is one small glass. Its step scatters from glass to glass by 0.6 to 1.2 V, depending on the layer, so only the mean of many is a prediction. A state's shares are as the DFT code divides it among the atoms, and another division would give other shares.", "zero_of_the_shifts": "The blank only adds HfO₂ to HfO₂, which should shift nothing, yet its vacuum step lies 0.21 ± 0.05 V from that of the stack with no layer, for an unknown cause. So the zero of these shifts is unsure by about that much, and those from the blank were mostly more negative than the measured ones.", "threshold_shift_of_all_cells_V": {"mean": -0.875, "standard_error": 0.082, "cells": 128, "mean_from_the_stack_with_no_layer": -0.662}, "r2SCAN": {"vacuum_step_hafnia_less_silica_eV": -0.737, "slab_gap_eV": 4.088, "highest_filled_state_shares": {"O": 0.93, "Si": 0.05, "Hf": 0.0, "Ra": 0.02}, "lowest_empty_state_shares": {"O": 0.59, "Si": 0.06, "Hf": 0.1, "Ra": 0.25}, "threshold_shift_V": -0.25, "largest_force_left_eV_per_angstrom": 0.088, "dopants": {"Ra": {"effective_coordination_number": 5.37, "oxygen_bond_angstrom": 2.77, "share_of_its_oxygens_on_Si": 0.61, "share_of_its_oxygens_on_Hf": 0.5}}, "Si_O_Si_bridges": 45, "oxygens_on_one_Si": 6, "O_O_bonds": 0}, "structure_from_the_learned_potentials": {"cell_angstrom": [10.5, 10.5, 28.0], "elements": "O O O O O O Si O O O O Si O Si O O O O O O Si Si O O O Si O O Si Si O O Si O O O Si Si O O O Si O Si O Si O O O O O Si Si Si O O Si Si O Si O Si O Si O O O Si O O O Si O O O Hf O O O Hf Hf Hf O O O Hf Hf O O O O O O O O O O O Hf O O Hf O Hf O Hf O O Hf Hf O O Hf O O Hf Hf Hf O O O O O Hf Hf Hf O O O O O O Hf O O O Hf Hf O O Hf Hf O O O Ra O Ra Ra O Ra O", "tags": "10001101011011010100010001101011110100110100101110011000110110110010001012112222121121221212222111111221211221212112211222212111121221121112221211111111", "positions_angstrom": [[2.194, 8.687, 14.709], [0.661, 9.747, 8.023], [6.392, 0.08, 5.758], [7.056, 6.276, 7.648], [9.258, 1.056, 11.734], [6.682, 4.281, 9.525], [3.548, 4.322, 8.269], [1.005, 10.406, 12.825], [1.014, 5.761, 5.4], [1.378, 7.679, 12.585], [3.411, 9.251, 12.379], [2.032, 4.522, 5.699], [4.02, 6.894, 11.432], [6.57, 8.996, 9.75], [0.21, 8.219, 5.905], [8.679, 1.905, 9.279], [8.786, 9.761, 6.747], [3.669, 5.415, 9.424], [6.623, 9.384, 8.172], [3.448, 2.837, 8.917], [7.683, 5.137, 8.578], [3.725, 8.457, 10.941], [4.848, 4.446, 7.3], [6.923, 8.059, 5.822], [3.56, 4.6, 5.047], [10.372, 5.874, 9.325], [5.14, 4.411, 11.5], [0.083, 6.417, 7.811], [1.716, 9.92, 9.246], [8.781, 2.547, 7.772], [9.335, 7.457, 12.727], [2.594, 4.545, 11.647], [1.965, 9.077, 13.114], [2.391, 8.629, 10.006], [0.452, 0.403, 5.644], [0.847, 2.562, 11.837], [10.4, 6.648, 6.201], [6.131, 1.59, 6.325], [0.644, 4.479, 9.818], [7.046, 7.586, 10.213], [1.228, 3.154, 5.25], [1.052, 4.142, 11.375], [7.602, 1.926, 6.884], [0.953, 1.858, 6.211], [0.293, 6.991, 10.415], [5.069, 4.354, 5.693], [8.806, 5.67, 9.608], [5.005, 9.165, 10.306], [6.745, 2.086, 11.047], [2.431, 1.623, 6.82], [10.278, 2.245, 7.265], [0.402, 0.975, 11.672], [8.027, 1.179, 10.582], [3.51, 1.493, 8.012], [5.62, 2.829, 5.373], [5.017, 1.381, 7.478], [0.107, 6.828, 12.027], [6.608, 3.719, 11.067], [8.871, 6.285, 5.715], [3.866, 5.303, 11.017], [0.905, 0.36, 10.291], [7.275, 6.494, 6.056], [7.67, 4.214, 12.137], [2.188, 7.189, 15.53], [2.263, 4.556, 7.311], [8.531, 4.134, 7.64], [7.478, 10.191, 10.439], [10.399, 9.663, 6.577], [6.222, 5.468, 5.301], [3.064, 0.186, 8.822], [3.627, 6.48, 15.375], [7.186, 9.444, 6.637], [5.59, 1.906, 17.283], [3.932, 0.024, 22.941], [5.596, 7.218, 17.323], [9.156, 8.286, 18.914], [9.168, 2.877, 20.939], [7.428, 8.084, 22.895], [7.434, 0.026, 22.944], [5.679, 4.125, 22.523], [5.75, 3.281, 18.809], [7.431, 1.466, 21.418], [2.322, 9.999, 17.319], [7.359, 1.787, 19.271], [3.93, 2.831, 22.89], [0.651, 0.756, 17.372], [3.934, 6.711, 21.418], [9.181, 0.347, 21.13], [2.228, 7.415, 17.182], [3.928, 5.274, 22.949], [0.191, 9.54, 18.494], [2.174, 2.871, 20.938], [0.434, 5.271, 22.953], [9.176, 8.125, 20.938], [5.683, 0.348, 21.126], [7.488, 4.336, 18.882], [5.675, 4.691, 17.158], [7.39, 7.037, 19.215], [2.151, 3.315, 18.853], [0.116, 0.636, 15.531], [0.32, 4.318, 18.974], [5.684, 9.376, 22.516], [5.677, 2.874, 20.935], [3.984, 5.783, 17.548], [7.429, 5.276, 22.953], [9.123, 3.148, 18.813], [7.321, 6.634, 15.377], [0.424, 2.829, 22.894], [9.178, 4.126, 22.528], [5.669, 8.468, 18.856], [5.683, 5.595, 21.134], [0.476, 1.802, 19.237], [7.431, 6.714, 21.423], [5.447, 9.877, 17.233], [7.609, 0.174, 15.517], [2.185, 9.373, 22.516], [0.435, 6.708, 21.421], [7.229, 0.654, 17.374], [9.22, 7.178, 17.274], [2.19, 8.12, 20.931], [7.424, 2.832, 22.896], [3.938, 8.082, 22.889], [9.182, 5.598, 21.141], [2.159, 8.551, 18.835], [3.931, 1.462, 21.416], [0.325, 5.756, 17.47], [9.079, 1.725, 17.353], [7.581, 9.523, 18.555], [9.193, 4.573, 16.964], [0.44, 8.079, 22.888], [3.926, 1.834, 19.356], [2.183, 5.593, 21.131], [9.182, 9.377, 22.521], [2.313, 2.016, 17.299], [0.772, 6.432, 15.43], [0.432, 0.02, 22.947], [7.394, 5.899, 17.222], [3.915, 0.647, 17.801], [3.975, 4.33, 19.03], [2.179, 0.345, 21.127], [0.43, 1.461, 21.42], [2.18, 4.124, 22.524], [0.485, 7.03, 19.223], [5.684, 8.123, 20.931], [3.874, 7.05, 19.215], [7.02, 6.576, 12.473], [2.163, 4.817, 17.347], [9.498, 8.758, 15.015], [5.411, 8.486, 15.053], [0.21, 5.185, 12.321], [9.035, 2.586, 14.696], [3.925, 9.603, 19.212]]}, "structure_after_r2SCAN": {"cell_angstrom": [10.5, 10.5, 28.0], "elements": "O O O O O O Si O O O O Si O Si O O O O O O Si Si O O O Si O O Si Si O O Si O O O Si Si O O O Si O Si O Si O O O O O Si Si Si O O Si Si O Si O Si O Si O O O Si O O O Si O O O Hf O O O Hf Hf Hf O O O Hf Hf O O O O O O O O O O O Hf O O Hf O Hf O Hf O O Hf Hf O O Hf O O Hf Hf Hf O O O O O Hf Hf Hf O O O O O O Hf O O O Hf Hf O O Hf Hf O O O Ra O Ra Ra O Ra O", "tags": "10001101011011010100010001101011110100110100101110011000110110110010001012112222121121221212222111111221211221212112211222212111121221121112221211111111", "positions_angstrom": [[2.075, 9.651, 14.565], [0.661, 9.747, 8.023], [6.392, 0.08, 5.758], [7.056, 6.276, 7.648], [9.174, 1.252, 11.68], [6.654, 4.359, 9.543], [3.548, 4.322, 8.269], [0.942, 10.814, 12.622], [1.014, 5.761, 5.4], [1.232, 8.088, 12.624], [3.358, 9.52, 12.276], [2.032, 4.522, 5.699], [3.904, 7.075, 11.372], [6.5, 9.12, 9.779], [0.21, 8.219, 5.905], [8.612, 2.0, 9.287], [8.786, 9.761, 6.747], [3.66, 5.436, 9.409], [6.623, 9.384, 8.172], [3.448, 2.837, 8.917], [7.683, 5.137, 8.578], [3.629, 8.63, 10.896], [4.848, 4.446, 7.3], [6.923, 8.059, 5.822], [3.56, 4.6, 5.047], [10.308, 6.093, 9.375], [5.136, 4.674, 11.55], [0.083, 6.417, 7.811], [1.644, 10.07, 9.251], [8.781, 2.547, 7.772], [9.181, 7.713, 12.807], [2.596, 4.726, 11.71], [1.874, 9.517, 12.964], [2.227, 8.782, 10.065], [0.452, 0.403, 5.644], [0.692, 2.889, 11.766], [10.4, 6.648, 6.201], [6.131, 1.59, 6.325], [0.684, 4.788, 9.872], [6.998, 7.782, 10.395], [1.228, 3.154, 5.25], [1.029, 4.462, 11.426], [7.602, 1.926, 6.884], [0.953, 1.858, 6.211], [0.092, 7.268, 10.454], [5.069, 4.354, 5.693], [8.764, 5.751, 9.589], [4.897, 9.275, 10.188], [6.736, 2.358, 11.176], [2.431, 1.623, 6.82], [10.278, 2.245, 7.265], [0.301, 1.319, 11.504], [7.902, 1.376, 10.608], [3.51, 1.493, 8.012], [5.62, 2.829, 5.373], [5.017, 1.381, 7.478], [-0.033, 7.166, 12.095], [6.604, 4.0, 11.142], [8.871, 6.285, 5.715], [3.838, 5.476, 11.008], [0.841, 0.699, 10.118], [7.275, 6.494, 6.056], [7.631, 4.568, 12.202], [2.001, 8.349, 15.584], [2.263, 4.556, 7.311], [8.531, 4.134, 7.64], [7.257, 10.433, 10.446], [10.399, 9.663, 6.577], [6.222, 5.468, 5.301], [3.064, 0.186, 8.822], [3.423, 7.614, 15.478], [7.186, 9.444, 6.637], [5.349, 3.429, 17.224], [3.666, 1.658, 22.902], [5.354, 8.735, 17.306], [8.909, 9.866, 18.862], [8.903, 4.512, 20.9], [7.163, 9.718, 22.856], [7.168, 1.661, 22.904], [5.414, 5.759, 22.484], [5.514, 4.804, 18.764], [7.165, 3.101, 21.379], [2.095, 11.486, 17.272], [7.122, 3.347, 19.21], [3.664, 4.466, 22.851], [0.383, 2.194, 17.298], [3.669, 8.346, 21.378], [8.916, 1.982, 21.09], [2.035, 8.877, 17.15], [3.663, 6.909, 22.91], [-0.027, 11.088, 18.523], [1.909, 4.505, 20.899], [0.169, 6.905, 22.914], [8.911, 9.759, 20.899], [5.418, 1.983, 21.087], [7.224, 5.892, 18.908], [5.455, 6.197, 17.158], [7.147, 8.628, 19.195], [1.883, 4.817, 18.807], [-0.094, 1.754, 15.493], [0.052, 5.842, 19.011], [5.418, 11.011, 22.476], [5.412, 4.509, 20.896], [3.771, 7.283, 17.58], [7.164, 6.91, 22.914], [8.862, 4.665, 18.728], [7.083, 8.059, 15.359], [0.159, 4.463, 22.855], [8.913, 5.76, 22.489], [5.422, 10.038, 18.789], [5.417, 7.23, 21.094], [0.197, 3.348, 19.188], [7.166, 8.349, 21.384], [5.189, 11.402, 17.185], [7.321, 1.511, 15.438], [1.919, 11.008, 22.477], [0.17, 8.343, 21.382], [6.984, 2.156, 17.24], [8.98, 8.724, 17.242], [1.925, 9.755, 20.892], [7.158, 4.467, 22.857], [3.673, 9.716, 22.85], [8.917, 7.233, 21.102], [1.937, 10.077, 18.776], [3.665, 3.097, 21.377], [0.04, 7.255, 17.534], [8.851, 3.225, 17.226], [7.342, 11.096, 18.498], [8.911, 6.103, 17.045], [0.174, 9.714, 22.848], [3.652, 3.385, 19.302], [1.917, 7.227, 21.092], [8.916, 11.012, 22.482], [2.018, 3.51, 17.238], [0.536, 7.699, 15.504], [0.167, 1.654, 22.907], [7.154, 7.42, 17.245], [3.659, 2.177, 17.751], [3.739, 5.85, 19.033], [1.914, 1.979, 21.088], [0.165, 3.095, 21.381], [1.915, 5.759, 22.484], [0.225, 8.599, 19.207], [5.418, 9.758, 20.892], [3.625, 8.633, 19.203], [6.738, 6.961, 12.798], [1.9, 6.331, 17.419], [9.263, 9.803, 14.742], [5.224, 9.969, 14.98], [0.231, 5.522, 12.391], [8.985, 3.599, 14.406], [3.679, 11.174, 19.18]]}, "run_times": ["melt and quench of 2 cells with the learned potential PET-MAD, 64 runs (152 atoms): 1,861 to 4,522 s each on 4 vCPUs (AMD EPYC, Intel Xeon).", "r²SCAN relaxation, 128 runs (152 atoms): 225 to 1,373 s each on 16 vCPUs (AMD EPYC, Intel Xeon).", "HSE06 single point, 4 runs (152 atoms): 377 to 443 s each on 16 vCPUs (AMD EPYC)."]}